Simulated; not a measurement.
{"formula": "Ag2CrO4", "space_group": "Fddd", "property": "relaxed structure and formation energy", "method": {"name": "r²SCAN", "program": "dft", "known_error": "On oxides and halides in our tests, it missed measured formation enthalpies by 0.07 eV per atom and volumes by 1% on average. Its competing phases and elements may have used any of our builds. Put on one zero, their energies agreed within 0.13 meV per atom in nine of ten, but about one magnetic run in fifty ended in another state."}, "notes": ["A learned potential took the relaxation's first steps, and DFT finished it. No distortion of lower symmetry was looked for, except any that an order of spins or orbitals brings, so the crystal may be unstable against one.", "The hull is built from a list of measured and predicted phases of these elements, in the same method. Most of those were relaxed by a learned potential and then loosely by DFT, which in a few left the potential's cell as it was.", "In our tests the cohesive energies of 22 transition metals missed by 0.4 eV per atom on average, and a compound carries its elements' errors in proportion.", "The formation energy is relative to fcc Ag, antiferromagnetic bcc Cr and O₂ molecules."], "structure": {"origin_choice": 2, "cell": {"a": 6.415, "b": 9.897, "c": 12.155}, "sites": [["Ag", "16f", 0.125, 0.471, 0.125], ["Cr", "8a", 0.125, 0.125, 0.125], ["O", "32h", 0.0244, 0.2761, 0.4517]], "relaxed_in": "r²SCAN", "before_relaxation": {"source": "a calculated one from the Open Quantum Materials Database", "space_group": "Fddd", "origin_choice": 2, "cell": {"a": 6.087, "b": 10.126, "c": 12.594}, "sites": [["Ag", "16f", 0.125, 0.4652, 0.125], ["Cr", "8a", 0.125, 0.125, 0.125], ["O", "32h", 0.0326, 0.2771, 0.4513]]}}, "values": {"formation_energy_eV_per_atom": -1.164, "energy_above_hull_meV_per_atom": 8, "cohesive_energy_eV_per_atom": 4.11, "band_gap_eV": 0.73, "gap_is_direct": true, "least_direct_gap_eV": 0.73, "density_g_per_cm3": 5.71, "volume_Å3_per_atom": 13.78, "magnetic_order": "none", "dimensions_of_bonding": 3, "is_polar": false, "nearest_neighbours_Å": {"Cr–O": 1.66, "Ag–O": 2.2}, "neighbours": {"Ag": "6 O (2 at 2.20, 2 at 2.50 and 2 at 2.79 Å, the nearest two 179° apart) and 1 Ag at 3.05 Å", "Cr": "4 O at 1.66 Å [CrO₄ tetrahedron]", "O": "1 Cr at 1.66 Å and 3 Ag (1 at 2.20, 1 at 2.50 and 1 at 2.79 Å)"}, "shortest_distances_of_other_pairs_Å": {"Ag–Cr": 3.42}, "lowest_mixture_of_other_formulas": [{"formula": "Ag2Cr2O7", "space_group": "P-1", "share_of_atoms": 0.786, "formation_energy_eV_per_atom": -1.38, "structure_is_from": "the Materials Project"}, {"formula": "Ag2O", "space_group": "Pn-3m", "share_of_atoms": 0.214, "formation_energy_eV_per_atom": -0.148, "structure_is_from": "the Materials Project"}], "energy_above_that_mixture_meV_per_atom": -47}, "measured": ["Measured on Ag2CrO4 (orthorhombic, Pnma): band gap 1.82 eV (powder, UV-vis diffuse reflectance).", "Measured on Ag2CrO4 (orthorhombic, Pnma): band gap 1.69 eV (powder, 300 K, UV-vis diffuse reflectance).", "Measured on Ag2CrO4 (orthorhombic, Pnma): band gap 1.76 eV (powder, UV-vis diffuse reflectance).", "Measured on Ag2CrO4 (orthorhombic, Pnma): density 5.625 g/cm³.", "Measured on Ag2CrO4 (Pnma): density 5.625 g/cm³ (298 K).", "Measured on Ag2CrO4 (Pnma): formation enthalpy -731.74 kJ/mol (298 K).", "Measured on Ag2CrO4 (Pnma): formation enthalpy -712 kJ/mol (298 K).", "Measured on CrAg2O4 (Pnma): volume 13.99 Å³/atom (diffraction)."], "notes_on_the_results": {"notes": ["Through its 6 O, Ag shares edges with 4 Ag and 1 Cr, and corners with 4 Ag (Ag–O–Ag 116°) and 4 Cr. Through its 4 O, Cr shares edges with 2 Ag, and corners with 8 Ag.", "The crystal lies 8 meV per atom above another structure of this formula, one built by analogy with a form of Ag₂MoO₄, in space group Fd-3m. That structure has a formation energy of −1.172 eV per atom and 13.0 Å³ per atom, and is listed with 14 atoms in its primitive cell. On its own mesh of k-points, that structure's gap is 1.5 eV in r²SCAN.", "Another structure of this formula, a measured one (COD 1509782) in space group Pnma, lies 6 meV per atom below the crystal.", "No lower state came from starting with parallel or opposed spins.", "The band gap is direct, at Γ.", "At its size, the gap in r²SCAN is typically 20 to 40% too narrow, by our tests, and can be under half the real one."]}, "run_times": {"relaxation_and_ground_state": ["The learned potential PET-OMat, first guess at the structure, which DFT may not use (14 atoms): 11 s on 4 vCPUs (AMD EPYC).", "r²SCAN single point, 6 runs (14 atoms): from 9 s (75 k-points, light settings) to 17 s (75 k-points, spin-polarised, light settings) on 4 vCPUs (AMD EPYC), summing to 82 s.", "r²SCAN relaxation, 2 runs (14 atoms): 7 s (5×5×5 k-mesh, 2 steps) and 11 s (96 k-points, 8 steps) on 16 vCPUs (AMD EPYC).", "r²SCAN single point with band energies (14 atoms, 135 k-points, bands at 114 k-points): 8 s on 16 vCPUs (AMD EPYC).", "r²SCAN single point with band energies (14 atoms, 135 k-points, bands at 4 k-points): 9 s on 4 vCPUs (AMD EPYC).", "Together these used 14 vCPU-minutes."]}}